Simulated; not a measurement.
{"formula": "YMn4P2", "space_group": "P4_2/mnm", "property": "plasma frequency and Fermi velocity", "method": {"name": "r²SCAN", "program": "The DFT code and BoltzTraP2 26.3.1", "known_error": "In our tests on 28 metals, its plasma frequencies missed the measured ones by 13% in the median and were mostly too high, most of all in the magnets Fe and FeSn, at 1.7 and 2.6 times the measured."}, "notes": ["BoltzTraP2 interpolated the bands from 5706 irreducible k-points. The sums over the Fermi surface are at 300 K, without spin–orbit coupling. The plasma frequency is Drude's, unscreened. All electrons are taken to have one mean free path λ, which isn't calculated. Correlations that make electrons heavier are left out.", "These are the figures of the magnetic order that is given, and can change much with that order.", "The remaining notes are on the crystal's structure and ground state.", "r²SCAN can give a metal moments that are too large, or that the real one lacks, and can choose the wrong order."], "values": {"plasma_frequency_eV": 1.98, "rms_fermi_velocity_1e5_m_per_s": 1.85, "resistivity_times_mean_free_path_1e-16_ohm_m2": 25.3, "lowest_plasma_frequency_eV": 1.78, "highest_plasma_frequency_eV": 2.07, "resistivity_times_mean_free_path_along_best_axis_1e-16_ohm_m2": 22.8, "resistivity_times_mean_free_path_along_worst_axis_1e-16_ohm_m2": 32.6}, "structure": {"cell": {"a": 7.351, "c": 3.778}, "sites": [["Y", "2a", 0, 0, 0], ["Mn", "8i", 0.1579, 0.5869, 0], ["P", "4f", 0.2894, 0.2894, 0]], "relaxed_in": "r²SCAN", "starting_structure": "a calculated one, made by putting other elements into a structure from the Materials Project or the Crystallography Open Database and relaxing it with the learned potential PET-OMat"}, "ground_state": {"method": "r²SCAN", "program": "dft", "energy_above_hull_meV_per_atom": 25, "magnetic_order": "antiferromagnetic"}, "notes_on_the_results": {"notes": ["The plasma frequency is 2.07 eV in the ab plane and 1.78 along c, with a root mean square of 1.98. On their own k-mesh, these sums have 0.64 states per eV and atom at the Fermi level.", "The resistivity times λ is 22.8 × 10⁻¹⁶ Ω m² in the ab plane and 32.6 along c, with a harmonic mean of 25.3.", "The remaining notes are on the crystal's structure and ground state.", "The crystal's relaxation began in space group Pnnm with 14 atoms in the primitive cell, and ended within 0.03 Å of the higher symmetry of space group P4_2/mnm."]}, "run_times": {"this_property": ["r²SCAN single point with band energies, 22 runs (14 atoms, 450 k-points, spin-polarised): from 37 s (bands at 369 k-points) to 66 s (bands at 570 k-points) on 16 vCPUs (AMD EPYC), summing to 19 min.", "BoltzTraP2, band interpolation and Boltzmann transport, 4 runs (14 atoms, 14 bands): from 6 s (104 irreducible k-points) to 26 s (2,040 irreducible k-points) on 4 vCPUs (AMD EPYC), summing to 47 s.", "BoltzTraP2, band interpolation and Boltzmann transport (14 atoms, 14 bands, 5,706 irreducible k-points): 2.5 min on 32 vCPUs (AMD EPYC).", "Together these used 6.3 vCPU-hours."]}}